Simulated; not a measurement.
{"formula": "WFe2Pt3", "space_group": "P4/mmm", "property": "altermagnetism and spin splitting", "method": {"name": "r²SCAN", "program": "dft", "known_error": "Its classing of a given order agreed with a second analysis for all 137 antiferromagnets in our tests, so it is as sure as the calculated order and structure."}, "notes": ["These values belong to the calculated collinear order, which may well not be the real one, and another order would have others.", "The values leave out spin–orbit coupling.", "The remaining notes are on the crystal's structure and ground state.", "r²SCAN puts the magnetic metals Cr, Fe and Co too low in energy beside many of their compounds, so one that has been made can seem unstable, most of all where that element is among its competing phases.", "r²SCAN can give a metal moments that are too large, or that the real one lacks, and can choose the wrong order."], "values": {"is_altermagnet": false, "largest_spin_moment_within_a_sphere_μB": 3.3}, "structure": {"cell": {"a": 2.734, "c": 11.526}, "sites": [["W", "1a", 0, 0, 0], ["Fe", "2g", 0, 0, 0.3392], ["Pt", "1d", 0.5, 0.5, 0.5], ["Pt", "2h", 0.5, 0.5, 0.1733]], "relaxed_in": "r²SCAN", "starting_structure": "a calculated one from the Alexandria database"}, "ground_state": {"method": "r²SCAN", "program": "dft", "energy_above_hull_meV_per_atom": 17, "magnetic_order": "antiferromagnetic"}, "notes_on_the_results": {"notes": ["In the calculated order, spins are parallel out to 2.73 Å, and opposed in all of the Fe–Fe pairs at 3.71 Å and in none at 3.87 Å. The real crystal's pattern can be another.", "It isn't an altermagnet, since a translation takes one spin's atoms to the other's, which makes the two spins' bands the same at every k-point. None of the orders that were searched is one."]}}